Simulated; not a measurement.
{"formula": "Sc8GeP3Te4", "space_group": "R-3m", "property": "electric field gradients and quadrupole couplings", "method": {"name": "r²SCAN", "program": "dft", "known_error": "In our tests on 74 crystals, 83 quadrupole couplings of various elements lay typically 10% from the measured ones, and within 25% four times in five, though small ones can be far off."}, "notes": ["The gradients are for atoms at rest. Vzz is the tensor's principal value of largest size. A coupling is the size of eQVzz/h, for the isotope's tabulated quadrupole moment Q (Stone, IAEA, INDC(NDS)-0833, 2021). A site's number counts its element's sites in the structure's order.", "Spin–orbit coupling is left out, which can move the gradients at and beside Te. In our tests it moved some heavy elements' by next to nothing, and Bi's in Bi₂Se₃ by over half."], "caution": "Some of these results are doubtful; see the notes after them.", "structure": {"cell": {"a": 7.864, "c": 19.959}, "sites": [["Sc", "6c", 0, 0, 0.2646], ["Sc", "18h", 0.1653, 0.8347, 0.5965], ["Ge", "3a", 0, 0, 0], ["P", "9e", 0.5, 0, 0], ["Te", "3b", 0, 0, 0.5], ["Te", "9d", 0.5, 0, 0.5]], "relaxed_in": "r²SCAN", "starting_structure": "a calculated one from the Alexandria database"}, "values": {"sites": {"Sc1": {"Vzz_1e21_V_per_m2": 0.2, "asymmetry": 0.0, "Vzz_axis": "along c", "isotope": "45Sc", "quadrupole_coupling_size_MHz": 1.05, "highest_NQR_line_MHz": 0.225}, "Sc2": {"Vzz_1e21_V_per_m2": -0.63, "asymmetry": 0.17, "Vzz_axis": "towards a neighbouring Ge", "isotope": "45Sc", "quadrupole_coupling_size_MHz": 3.34, "highest_NQR_line_MHz": 0.714}, "Ge": {"Vzz_1e21_V_per_m2": 0.77, "asymmetry": 0.0, "isotope": "73Ge", "quadrupole_coupling_size_MHz": 3.66, "highest_NQR_line_MHz": 0.609}, "P": {"Vzz_1e21_V_per_m2": -0.16, "asymmetry": 0.77}, "Te1": {"Vzz_1e21_V_per_m2": 5.28, "asymmetry": 0.0}, "Te2": {"Vzz_1e21_V_per_m2": 4.73, "asymmetry": 0.11}}}, "ground_state": {"method": "r²SCAN", "program": "dft", "energy_above_hull_meV_per_atom": 31, "magnetic_order": "none"}, "notes_on_the_results": {"notes": ["At Ge, P, Te1 and Te2, a coarser mesh of k-points may change the gradient by up to a quarter, or by 0.04 × 10²¹ V/m² where it is small."]}, "run_times": {"this_property": ["r²SCAN single point with electric field gradients, 2 runs (16 atoms): 13 s (320 k-points) and 17 s (8×8×8 k-mesh) on 16 vCPUs (AMD EPYC)."]}}